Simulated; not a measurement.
{"material": "amorphous Si₇₄P₂₆ oxide", "nominal_atomic_percent": {"O": 68.05, "P": 8.31, "Si": 23.64}, "how_its_cells_were_made": "The learned potential PET-MAD-S 1.6 cooled 6 melts of about 98 atoms (starting temperature 4300 to 4500 K) at 95 to 99 K/ps, with its pressure corrected to DFT's, to 45% of their starting temperature, and then to 300 K in a few ps. VASP, in r²SCAN+rVV10 without spin, then relaxed each glass's atoms and volume at 0 K. Springs kept the hot anions from pairing. So fast a quench leaves more disorder than a real glass has, and the composition may really crystallise or unmix.", "cell": "Number 3 of 6. One cell's values scatter about the glass's.", "atoms_in_the_cell": {"O": 66, "P": 8, "Si": 23}, "structure": {"method": "A learned potential's quench, last relaxed in r²SCAN+rVV10 by our DFT code.", "cubic_cell_side_angstrom": 11.045, "positions_angstrom": {"O": [[8.14, 6.48, 8.38], [2.92, 3.72, 3.19], [3.92, 2.91, 5.45], [3.21, 2.6, 0.8], [5.72, 7.13, 5.66], [0.15, 6.55, 5.7], [8.24, 7.59, 1.42], [7.35, 2.64, 2.67], [8.38, 10.01, 0.29], [4.07, 5.33, 9.83], [5.31, 9.6, 4.7], [8.46, 0.01, 7.29], [0.8, 3.58, 1.57], [1.24, 0.2, 8.86], [10.22, 8.86, 4.95], [9.06, 0.81, 1.74], [2.7, 5.15, 1.0], [0.28, 3.74, 5.46], [9.3, 3.21, 0.95], [7.4, 5.2, 2.17], [5.13, 2.31, 10.27], [9.96, 9.28, 2.66], [7.67, 9.74, 2.88], [6.36, 4.86, 8.93], [5.15, 1.08, 1.48], [3.66, 8.75, 1.86], [10.67, 5.02, 7.71], [4.03, 0.25, 5.96], [5.98, 10.04, 6.97], [5.43, 3.65, 1.2], [8.68, 4.03, 8.93], [2.83, 9.14, 8.42], [1.09, 8.72, 6.78], [10.99, 2.48, 8.34], [4.9, 6.61, 0.94], [9.82, 2.76, 3.46], [4.8, 2.03, 7.73], [1.05, 8.64, 1.66], [9.66, 7.85, 9.89], [5.49, 4.2, 3.75], [7.81, 8.45, 4.87], [3.88, 0.23, 9.32], [9.65, 8.05, 7.34], [2.64, 7.42, 10.91], [1.88, 6.76, 8.26], [5.75, 7.62, 3.15], [6.38, 0.86, 5.26], [0.94, 10.88, 2.93], [7.9, 5.61, 10.73], [6.11, 8.96, 0.91], [3.34, 7.75, 6.45], [9.03, 10.98, 4.68], [2.34, 9.99, 10.9], [4.56, 5.52, 7.4], [10.81, 10.5, 0.69], [2.18, 1.79, 7.06], [10.93, 4.32, 10.25], [9.1, 2.2, 5.94], [9.2, 4.75, 5.39], [6.51, 0.37, 9.07], [7.73, 8.96, 8.62], [5.48, 7.29, 9.03], [10.91, 0.5, 6.6], [9.45, 0.95, 10.22], [3.64, 5.51, 5.01], [9.98, 5.6, 1.35]], "P": [[5.5, 10.81, 5.66], [7.82, 5.25, 9.27], [9.42, 0.12, 0.37], [4.76, 2.28, 0.75], [2.24, 7.99, 7.56], [8.89, 7.93, 8.66], [5.09, 5.91, 8.81], [0.22, 9.9, 2.14]], "Si": [[2.53, 10.43, 9.37], [10.57, 4.19, 0.78], [10.78, 8.05, 6.15], [3.99, 4.07, 4.34], [7.64, 9.1, 1.42], [2.44, 8.72, 0.81], [8.42, 6.03, 1.23], [8.86, 2.33, 2.24], [10.39, 3.88, 8.81], [2.4, 3.73, 1.67], [5.1, 8.02, 1.74], [9.36, 0.61, 6.09], [6.24, 8.23, 4.57], [9.8, 3.26, 4.98], [3.58, 6.15, 0.14], [0.79, 1.24, 7.7], [10.66, 5.1, 6.1], [7.2, 10.4, 8.01], [8.92, 9.47, 4.05], [6.43, 3.94, 2.48], [3.71, 1.77, 6.54], [5.11, 1.2, 9.08], [4.31, 6.5, 6.08]]}}, "density": {"method": "The volume that VASP's r²SCAN+rVV10 gave after the learned potential's quench.", "known_error": "It was 4% from the measured density (root mean square) in 45 oxide glasses and dense films.", "g_per_cm3": 2.4}, "thermal_conductivity": {"method": "Calculated by the harmonic theory of Allen and Feldman, in r²SCAN+rVV10 without spin, by our plane-wave PAW DFT code. That relaxed the cell's atoms again at its volume, to 0.003 eV/Å, and found its force constants by perturbation theory, at 500 eV and Γ. They were interpolated to 4×4×4 wavevectors, with the long-ranged forces of the Born charges. A mode's diffusivity sums its couplings to the others by the heat flux, and we gave that sum's delta function a Gaussian's standard deviation of 1.6 meV, which is four spacings of the lower half of the modes. The modes have Bose–Einstein statistics, and the structure is frozen at every temperature. Anharmonicity, the long free paths of sound waves, any electrons' heat and a film's interfaces are left out.", "known_error": "It usually reads low, and it failed its check on films. For about 55 bulk oxide glasses at room temperature, it gave a median 0.8 of the measured value, and 0.65 to 1.1 for eight in ten. About a quarter of those were measured as diffusivities, which we multiplied by our own heat capacities. For 19 oxide and nitride films the median was 0.8 too, but that range was 0.5 to 1.6, and it predicted the changes between one laboratory's films no better than assuming none. In–Zn and In–Ga–Zn oxides read 0.45 to 0.75, and no oxide of Hf or Zr could be checked. Other temperatures are nearly unchecked, and the cold values can be much lower still, as Si₃N₄'s was at 100 K.", "at_300_k_w_per_m_k": 0.868, "along_x_y_and_z_at_300_k_w_per_m_k": [0.933, 0.827, 0.844], "by_temperature_w_per_m_k": {"100 K": 0.426, "150 K": 0.595, "200 K": 0.715, "250 K": 0.802, "300 K": 0.868, "400 K": 0.958, "500 K": 1.02, "600 K": 1.05}}, "dielectric_response": {"method": "Perturbation theory in r²SCAN+rVV10 by our DFT code, on a shifted 2×2×2 mesh, with the ions' part from the harmonic modes at Γ. One soft mode can dominate that part in a cell.", "known_error": "These weren't themselves checked against measurements. In 356 oxide cells both constants were a median 2% above those of a method in VASP, whose static constant erred by about 25% against measured oxides. That one was 1.6 to 1.8 times too high for five of nine films with much La or Zr, and only 0.4 to 0.6 of the four highest measured constants, those of Nb₂O₅, SrTa₂O₆, LaLuO₃ and a bismuth borate.", "electronic_dielectric_constant": 2.25, "static_dielectric_constant": 4.23, "mean_born_charges_e": {"O": -1.56, "P": 3.36, "Si": 3.32}}, "run_times": ["r²SCAN+rVV10 relaxation, perturbation theory with a field and Allen–Feldman sums in our DFT code (97 atoms): 440 s on 16 vCPUs (AMD EPYC)."]}